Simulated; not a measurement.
{"formula": "LiCa2ReN4", "space_group": "P2_1/m", "property": "spin–orbit splittings at the band edges", "method": {"name": "r²SCAN with spin–orbit coupling", "program": "dft", "known_error": "In our tests on 11 semiconductors with no atom heavier than tellurium, r²SCAN's split-off energies were typically 5% under the measured ones (in Carrier and Wei, arXiv:cond-mat/0403409), while its gaps are usually too narrow, and its spin splittings have had only one test against measurement (Sakano et al., arXiv:1205.3005)."}, "notes": ["The bands, and so the gap, were made self-consistent with spin–orbit coupling, with no atom moved.", "The crystal has an inversion, which with time reversal keeps every level twofold, so no band's spins are split.", "Coordinates of k are in the reciprocal axes of the conventional cell.", "The remaining notes are on the crystal's structure and ground state.", "The gap in r²SCAN is typically 20 to 30% too narrow, by our tests."], "structure": {"cell": {"a": 5.861, "b": 5.747, "c": 6.56, "beta": 106.26}, "sites": [["Li", "2e", 0.21, 0.25, 0.3094], ["Ca", "2e", 0.7308, 0.25, 0.4325], ["Ca", "2e", 0.7743, 0.25, 0.9477], ["Re", "2e", 0.2331, 0.25, 0.8039], ["N", "2e", 0.4083, 0.25, 0.0785], ["N", "2e", 0.4267, 0.25, 0.6289], ["N", "4f", 0.0327, 0.0033, 0.7521]], "relaxed_in": "r²SCAN", "starting_structure": "a guess, made by putting other elements into another crystal's structure, and relaxing or resizing it with learned potentials"}, "values": {"r²SCAN_gap_without_the_coupling_eV": 2.05, "r²SCAN_gap_with_the_coupling_eV": 2.06, "valence_top_at": "near k = (0.54, 0, −0.25)", "conduction_bottom_at": "Γ", "valence_spin_splitting_meV": 0, "valence_spin_splitting_coefficient_α_eV_Å": 0, "conduction_spin_splitting_meV": 0, "conduction_spin_splitting_coefficient_α_eV_Å": 0}, "ground_state": {"method": "r²SCAN", "program": "dft", "energy_above_hull_meV_per_atom": 0, "magnetic_order": "none"}, "notes_on_the_results": {"notes": ["Without the coupling, neither edge is a threefold level that lies clear of the other bands, so no split-off energy is given."]}, "run_times": {"this_property": ["r²SCAN+SOC single point with band energies (16 atoms, 40 k-points, with a search for the band edges over many further k-points): 13 s on 16 vCPUs (Intel Xeon)."]}}